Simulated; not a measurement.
{"formula": "Sc3Zn7Ga4", "space_group": "C2/m", "property": "electric field gradients and quadrupole couplings", "method": {"name": "r²SCAN", "program": "dft", "known_error": "In our tests on 74 crystals, 83 quadrupole couplings of various elements lay typically 10% from the measured ones, and within 25% four times in five, though small ones can be far off."}, "notes": ["The gradients are for atoms at rest. Vzz is the tensor's principal value of largest size. A coupling is the size of eQVzz/h, for the isotope's tabulated quadrupole moment Q (Stone, IAEA, INDC(NDS)-0833, 2021). A site's number counts its element's sites in the structure's order."], "caution": "Some of these results are doubtful; see the notes after them.", "structure": {"cell": {"a": 15.128, "b": 4.079, "c": 9.305, "beta": 127.6}, "sites": [["Sc", "2a", 0, 0, 0], ["Sc", "4i", 0.2956, 0, 0.2936], ["Zn", "2c", 0, 0, 0.5], ["Zn", "4i", 0.1469, 0, 0.4293], ["Zn", "4i", 0.3489, 0, 0.9842], ["Zn", "4i", 0.497, 0, 0.6763], ["Ga", "4i", 0.1417, 0, 0.8571], ["Ga", "4i", 0.3499, 0, 0.7248]], "relaxed_in": "r²SCAN", "starting_structure": "a guess, made by putting other elements into another crystal's structure, and relaxing or resizing it with learned potentials"}, "values": {"sites": {"Sc1": {"Vzz_1e21_V_per_m2": 2.16, "asymmetry": 0.67, "isotope": "45Sc", "quadrupole_coupling_size_MHz": 11.5, "highest_NQR_line_MHz": 2.35}, "Sc2": {"Vzz_1e21_V_per_m2": 1.01, "asymmetry": 0.44, "isotope": "45Sc", "quadrupole_coupling_size_MHz": 5.38, "highest_NQR_line_MHz": 1.13}, "Zn1": {"Vzz_1e21_V_per_m2": -0.73, "asymmetry": 0.51, "isotope": "67Zn", "quadrupole_coupling_size_MHz": 2.15, "highest_NQR_line_MHz": 0.615}, "Zn2": {"Vzz_1e21_V_per_m2": -3.16, "asymmetry": 0.96, "isotope": "67Zn", "quadrupole_coupling_size_MHz": 9.32, "highest_NQR_line_MHz": 2.48}, "Zn3": {"Vzz_1e21_V_per_m2": 1.53, "asymmetry": 0.74, "isotope": "67Zn", "quadrupole_coupling_size_MHz": 4.5, "highest_NQR_line_MHz": 1.24}, "Zn4": {"Vzz_1e21_V_per_m2": -2.23, "asymmetry": 0.2, "isotope": "67Zn", "quadrupole_coupling_size_MHz": 6.58, "highest_NQR_line_MHz": 1.96}, "Ga1": {"Vzz_1e21_V_per_m2": 6.69, "asymmetry": 0.7, "Vzz_axis": "at 78° to its shortest bond (to Zn)", "isotope": "69Ga", "quadrupole_coupling_size_MHz": 27.7, "highest_NQR_line_MHz": 14.9}, "Ga2": {"Vzz_1e21_V_per_m2": -2.35, "asymmetry": 0.73, "Vzz_axis": "along b", "isotope": "69Ga", "quadrupole_coupling_size_MHz": 9.73, "highest_NQR_line_MHz": 5.28}}}, "ground_state": {"method": "r²SCAN", "program": "dft", "energy_above_hull_meV_per_atom": 7, "magnetic_order": "none"}, "notes_on_the_results": {"notes": ["By Löwdin's projections, Ga1's p orbital along the axis of Vzz holds 0.99 electrons, and the two across it 1.13 each on average; Ga2's p orbital along the axis of Vzz holds 1.14 electrons, and the two across it 1.11 each on average. These counts move charge from anions to cations, so they compare only between sites with like neighbours, and to about 0.03 electron. In our tests an imbalance of under 0.2 electron followed the gradient poorly.", "At Sc1, Sc2, Zn1, Zn2, Zn3 and Zn4, a coarser mesh of k-points may change the gradient by up to a quarter, or by 0.04 × 10²¹ V/m² where it is small.", "Where the asymmetry is near 1, Vzz's sign and axis say little."]}, "run_times": {"this_property": ["r²SCAN single point with electric field gradients, 2 runs (14 atoms): 19 s (432 k-points) and 41 s (864 k-points) on 16 vCPUs (AMD EPYC).", "r²SCAN single point (14 atoms, 432 k-points): 30 s on 16 vCPUs (AMD EPYC).", "Together these used 24 vCPU-minutes."]}}